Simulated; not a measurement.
{"fragment": "CNH", "formula": "CHN", "face": "RhAl(110)", "about": "Part of a network of reactions for the thermal atomic layer deposition of RhAl on itself. The slab was cut from the crystal at rev-vdW-DF2's lattice (a = 2.990 Å), and is 6.4 Å thick, with its lowest 50% of atoms held and Al and Rh outermost. In rev-vdW-DF2 it had the lowest surface energy of 8 endings of 5 low-index faces that aren't polar, each in its smallest cell, at chemical potentials midway between those of the film's equilibria with its two neighbouring solids. In rev-vdW-DF2's tests of this slab with Cl, CO and an adatom, a finer k-mesh than the energies' moved an energy of adsorption by up to 0.04 eV (2.3%), a wider cell (where the site was the same) by 0.009 eV (0.5%), and more held layers by 0.06 eV (3.7%), where the percentages are of those energies' mean size.", "method": "Plane-wave PAW DFT. rev-vdW-DF2 made the structures and vibrations, from starts that learned potentials proposed, and r²SCAN+rVV10, optB88-vdW and RPBE are single points on those structures. optB88-vdW is close kin to rev-vdW-DF2, so their agreement shows little, and RPBE has no dispersion, so it binds large fragments too weakly. A star marks what is adsorbed. Each fragment is alone in its cell on a clean face, where a film that grows is crowded and rough. Energies are electronic, with no zero-point energy unless they say so. The slab is Al32Rh32, with its lowest 32 atoms held, in a cell of 1.01 nm² by 22.5 Å, with a dipole correction. Its k-mesh is 2×2 shifted for structures and 3×3 for energies, which are extrapolated from a Gaussian smearing of 0.2 eV. Each energy had a search for lower electronic states. rev-vdW-DF2's also tested for a magnet, and the other methods have spin only where it found one. Free molecules and solids were relaxed in rev-vdW-DF2 too, in cells and meshes of their own, and each method has one cutoff for them and the slab. Atoms count as bonded within 1.22 times the sum of their covalent radii plus 0.1 Å, and hollows of different stacking aren't told apart. Wavenumbers are with the slab held still, so by the reduced mass the stretch of a bond to one of its atoms is too low, by up to about half where that atom is much the lighter.", "search": "The learned potential PET-MAD relaxed 40 starts, which were made by docking it at random sites. It then tried 16 changes to the lowest. Another learned potential relaxed 96 more starts. DFT relaxed 3 of the proposed structures.", "known_errors": ["Against 9 binding energies of H, O and small molecules on Ru, Rh and Ir, derived from measurements, the mean absolute error was 0.33 eV (29% of the mean size) in rev-vdW-DF2, 0.49 (43%) in r²SCAN+rVV10, 0.33 (29%) in optB88-vdW and 0.29 (25%) in RPBE. In rev-vdW-DF2, all of them were too strong. RPBE's error is mostly that of NH₃ and two alkanes, which it binds too weakly or not at all. In rev-vdW-DF2, 7 differences between them of over 0.2 eV (0.61 on average) were 25% off, and 100% had the right sign. So rev-vdW-DF2 missed our pass mark (0.2 eV and 25%, with differences under 50% off and 85% right in sign). Trends between faces are barely tested. No measured case had a halogen, a precursor or a large ligand, or was on Mo or a compound.", "A random 75 early fragments were searched again, about three times as hard and from another seed. In rev-vdW-DF2 that found a state over 0.1 eV lower (3% of a mean formation energy) in 6 of them, by at most 0.8 eV. The larger ones among them had had about 50 to 65 starts on PET-MAD, where later ones have 112."], "formation_energy_eV": {"reaction": "CH4(g) + NH3(g) → CNH* + 3 H2(g)", "rev-vdW-DF2": 1.85, "r²SCAN+rVV10": 2.05, "optB88-vdW": 1.82, "RPBE": 2.29, "range": "0.47 eV, 23% of their mean size (0.23 eV without RPBE)", "signs": "agree"}, "in_rev-vdW-DF2": {"bonded": "C to 1 Rh", "bonds_to_the_slab_Å": {"C1–Rh(s)": [1.89]}, "own_bonds_Å": {"C1–N2": 1.19, "N2–H3": 1.01}, "bader_charge_e": -0.11, "bader_charges_e": {"C1": 0.77, "N2": -1.37, "H3": 0.49}, "work_function_eV": {"clean": 5.05, "with_it": 4.28}, "d_band_centre_of_the_bonded_atoms_when_clean_eV": -1.61, "largest_move_of_a_slab_atom_Å": 0.19, "wavenumbers_cm-1": "56 60 98 328 365 377 454 1965 3644", "poses_and_their_eV_above_it_on_the_structures_mesh": [["C to 1 Rh", 0.0], ["C to 2 Rh", 0.16]], "structure_Å": "C1 0.00 0.00 1.89; N2 0.06 -0.04 3.08; H3 -0.36 0.21 3.96; Rh(s) 0.02 -0.01 0.00"}, "run_times": ["a search for a fragment's poses with the learned potential PET-MAD (67 atoms): 107 s on 16 vCPUs (AMD EPYC).", "relaxations with a learned potential, and not DFT (67 atoms): 8 s on one shared H100.", "rev-vdW-DF2 relaxation of a slab, 4 runs (64 to 67 atoms): 21 to 433 s each on 16 vCPUs (AMD EPYC, Intel Xeon).", "rev-vdW-DF2 single point on a slab, with a search for lower electronic states, 3 runs (64 to 67 atoms): 12 to 195 s each on 16 vCPUs (AMD EPYC).", "r²SCAN+rVV10 single point on a slab, with a search for lower electronic states, 2 runs (64 to 67 atoms): 55 to 113 s each on 16 vCPUs (AMD EPYC, Intel Xeon).", "optB88-vdW single point on a slab, with a search for lower electronic states, 2 runs (64 to 67 atoms): 19 to 31 s each on 16 vCPUs (AMD EPYC).", "RPBE single point on a slab, with a search for lower electronic states, 2 runs (64 to 67 atoms): 16 to 25 s each on 16 vCPUs (AMD EPYC).", "rev-vdW-DF2 force constants of an adsorbate by finite differences in the DFT code (67 atoms): 538 s on 16 vCPUs (Intel Xeon)."]}